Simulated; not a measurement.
{"formula": "La4BiAsSe2", "space_group": "P2/m", "property": "Bader charges", "method": {"name": "r²SCAN+rVV10, with Bader's analysis of the density", "program": "our DFT code", "known_error": "In our tests on over 100 crystals, our DFT code's and VASP's mean charges of an element differed by 0.01 e in the median, and by about 0.3 e at most, in perchlorates, where our DFT code's match a calculation with all the electrons."}, "notes": ["Sites are numbered by element in the order of the structure's list, and are given only where an element's atoms differ by 0.05 e or more.", "A Bader charge is not an oxidation state: in a salt it's usually smaller, and in an alloy it also counts how the atoms share the space.", "Our own script averages the atoms' charges, and gives any maximum of the density on a bond between two like atoms of a non-metal or metalloid to those atoms.", "Electrons between the atoms, as in an electride, count as an atom's unless the density has a maximum there.", "The values leave out spin–orbit coupling."], "values": {"mean_charges_e": {"La": 1.58, "Bi": -1.59, "As": -1.8, "Se": -1.47}, "charges_of_unlike_sites_e": {"La1": 1.61, "La2": 1.56}, "mean_basin_volumes_Å3": {"La": 23.9, "Bi": 42.9, "As": 36.4, "Se": 34.6}}, "structure": {"cell": {"a": 7.605, "b": 4.42, "c": 7.696, "beta": 109.5}, "sites": [["La", "2m", 0.2486, 0, 0.738], ["La", "2n", 0.2578, 0.5, 0.2648], ["Bi", "1a", 0, 0, 0], ["As", "1f", 0, 0.5, 0.5], ["Se", "1e", 0.5, 0.5, 0], ["Se", "1g", 0.5, 0, 0.5]], "relaxed_in": "r²SCAN+rVV10", "starting_structure": "a calculated one from the Alexandria database"}, "ground_state": {"method": "r²SCAN+rVV10", "program": "our DFT code", "energy_above_hull_meV_per_atom": 36, "magnetic_order": "none"}, "run_times": {"this_property": ["Our DFT code, r²SCAN+rVV10 single point with Bader charges (8 atoms, 384 k-points): 22 s on 16 vCPUs (AMD EPYC)."]}}